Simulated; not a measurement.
{"property": "core-level binding energies and their shifts (XPS)", "surface": "bare RuO₂(110)", "species": "The face's own top atoms, with nothing added.", "structure_from": "r²SCAN+rVV10 in our DFT code relaxed it.", "series": ["Core levels of the bare (110) faces of rutile oxides, changing the metal"], "slab": "The slab was cut from the bulk crystal, with 3 trilayers. The lowest is held at the bulk's places. Here its cell has 72 O and 36 Ru in all, on 1.18 nm². This slab's lowest state is magnetic in r²SCAN+rVV10, and more weakly so in RPBE, which wasn't checked against a measurement.", "definition": "A binding energy is the energy that takes one electron out of that atom's core shell, with the other electrons relaxed and the nuclei held, as in the main line of an X-ray photoelectron spectrum (XPS). It counts from the Fermi level. For a shift from a gas, the clean face's work function is added. A shift is this line less the other, so that a positive one is a higher binding energy. Its initial-state part is the change in the depth of the shell's Kohn–Sham level without a hole, and its final-state part is the rest, which is negative where the hole is better screened. Satellites, multiplets and vibrations are left out.", "method": "Plane-wave PAW DFT in VASP 6.6.1, in r²SCAN, RPBE and PBEsol, all on that one structure, with a cutoff of 450 eV, real-space projectors, Gaussian smearing of 0.15 eV, a Γ-centred 3×3 mesh, and the Coulomb kernel cut off across the vacuum. The PAW files are O and Ru. Each energy is the difference of two self-consistent total energies, with and without the hole (ΔSCF). The hole is spherical and has no spin, and the rest of the core is frozen. The runs have no spin. The electron goes to the Fermi level. Our own classical correction, for a charge and its mirror image with the calculated dipole, takes out the repulsion of the hole's periodic images. Charges are Bader's, from critic2, and count the hole's own. They're only a rough guide to a shift, since a hole makes its atom's basin swell, and the border between two atoms of one element moves easily. A bond here is a distance within about 0.4 Å of the sum of two covalent radii.", "scale": "The calculation gives only differences, so each functional is made to match one measured line of each element, which no shift depends on: O 1s at 539.9 eV in H2O gas (as given by Ozaki et al., 2016); Ru 3d5/2 at 280 eV from the Fermi level in ruthenium (as given by the X-Ray Data Booklet).", "known_errors": "Our lab check was on faces of metals, clean and with atoms or small molecules. r²SCAN missed 19 measured shifts of the substrate's own top atoms by 0.07 eV on average, or 20% of their mean size (RPBE by 0.06 eV and PBEsol by 0.06 eV), and by 0.1 at most, and had the right sign in 15 of the 15 of 0.2 eV or more. It missed 34 binding energies by 0.20 eV on average, or 0.05% (RPBE by 0.26 eV and PBEsol by 0.27 eV), and by 0.7 at most. In a change of those from one species or surface to another it missed by 0.29 eV, or 23% of the changes' mean size. That met our own marks. The scale of Ru is set in a metallic crystal, and carries over to other materials less well. On such scales r²SCAN's binding energies of gases were off from measurements by -0.1 to +0.1 eV for Sn, -1.2 to -0.3 eV for Ti, -1.1 to -0.3 eV for Cr, +0.3 to +0.4 eV for Fe and +0.2 to +0.9 eV for Co (at most 0.3%), and no other element was tested. A distance between such a line and another element's has that error too, and shifts between like compounds should be surer. On the molecules by which we chose the PAW files, r²SCAN's shifts differed on average from those of all-electron PySCF, whose whole core relaxes, by 0.03 eV for O (2%; 8 molecules; 0.05 eV in the final-state part alone) and 0.34 eV for Ru (5%; 3 molecules; 0.07 eV in the final-state part alone). In tests on Al, Cu or Ru, a line moved by 0.02 eV on average and 0.07 at most with the holes twice as far apart, at the same coverage (6 holes, in PBEsol); by 0.01 eV on average and 0.02 at most with a finer k-mesh (6 holes, in PBEsol); by 0.04 eV on average and 0.14 at most with a cutoff of 600 eV and exact projectors (6 holes, in r²SCAN). At the top of a tall species the holes' distance moved one by 0.11 eV. No thicker slab of a metal was tested. A line also depends on its structure: bonds 0.02 Å shorter moved one molecule's Hf 4f by 0.22 eV.", "substrate": {"about": "Its own lines are of a hole in a supercell of 216 atoms of the bulk crystal, at the slab's calculated lattice. The scales' crystals have lattices of their own, so even a pure metal's line can differ a little from the one that sets its scale.", "binding_energy_eV": {"Ru 3d5/2": {"r²SCAN": 280.87, "RPBE": 280.77, "PBEsol": 280.76}, "O 1s": {"r²SCAN": 529.36, "RPBE": 529.54, "PBEsol": 529.84}}, "clean_face's_work_function_eV": {"r²SCAN": 5.72, "RPBE": 5.37, "PBEsol": 5.61}}, "lines": [{"line": "O 1s", "atom": "O1", "which_is": "O bonded to 2 Ru", "atoms_like_it_with_itself": 6, "bond_lengths_ang": {"Ru": [1.91, 1.91]}, "height_over_the_clean_face's_outermost_heavy_atom_ang": 0.0, "binding_energy_eV": {"r²SCAN": 528.42, "RPBE": 528.64, "PBEsol": 528.88}, "shifts": [{"from": "the substrate's own line", "eV": {"r²SCAN": -0.95, "RPBE": -0.9, "PBEsol": -0.96}, "initial-state_part_in_r²SCAN_eV": -0.24, "final-state_part_in_r²SCAN_eV": -0.71}], "in_r²SCAN": {"bader_charge_without_and_with_the_hole_e": [-0.74, -0.61], "correction_for_the_hole's_images_already_included_eV": 0.0}}, {"line": "Ru 3d5/2", "atom": "Ru2", "which_is": "Ru bonded to 6 O", "atoms_like_it_with_itself": 6, "bond_lengths_ang": {"O": [1.91, 1.91, 1.95, 1.95, 2.04, 2.04]}, "height_over_the_clean_face's_outermost_heavy_atom_ang": -1.1, "binding_energy_eV": {"r²SCAN": 281.12, "RPBE": 281.02, "PBEsol": 281.0}, "shifts": [{"from": "the substrate's own line", "eV": {"r²SCAN": 0.25, "RPBE": 0.25, "PBEsol": 0.24}, "initial-state_part_in_r²SCAN_eV": 0.48, "final-state_part_in_r²SCAN_eV": -0.23}], "in_r²SCAN": {"bader_charge_without_and_with_the_hole_e": [1.76, 1.29], "correction_for_the_hole's_images_already_included_eV": 0.0}}, {"line": "O 1s", "atom": "O3", "which_is": "O bonded to 3 Ru", "atoms_like_it_with_itself": 12, "bond_lengths_ang": {"Ru": [1.95, 1.97, 1.97]}, "height_over_the_clean_face's_outermost_heavy_atom_ang": -1.2, "binding_energy_eV": {"r²SCAN": 529.59, "RPBE": 529.77, "PBEsol": 530.06}, "shifts": [{"from": "the substrate's own line", "eV": {"r²SCAN": 0.22, "RPBE": 0.23, "PBEsol": 0.22}, "initial-state_part_in_r²SCAN_eV": 0.23, "final-state_part_in_r²SCAN_eV": -0.01}], "in_r²SCAN": {"bader_charge_without_and_with_the_hole_e": [-0.87, -0.64], "correction_for_the_hole's_images_already_included_eV": 0.0}}, {"line": "Ru 3d5/2", "atom": "Ru4", "which_is": "Ru bonded to 5 O", "atoms_like_it_with_itself": 6, "bond_lengths_ang": {"O": [1.85, 1.97, 1.97, 1.98, 1.98]}, "height_over_the_clean_face's_outermost_heavy_atom_ang": -1.4, "binding_energy_eV": {"r²SCAN": 280.58, "RPBE": 280.48, "PBEsol": 280.47}, "shifts": [{"from": "the substrate's own line", "eV": {"r²SCAN": -0.3, "RPBE": -0.29, "PBEsol": -0.29}, "initial-state_part_in_r²SCAN_eV": -0.28, "final-state_part_in_r²SCAN_eV": -0.02}], "in_r²SCAN": {"bader_charge_without_and_with_the_hole_e": [1.58, 1.18], "correction_for_the_hole's_images_already_included_eV": 0.0}}, {"line": "O 1s", "atom": "O5", "which_is": "O bonded to 3 Ru", "atoms_like_it_with_itself": 6, "bond_lengths_ang": {"Ru": [1.93, 2.04, 2.04]}, "height_over_the_clean_face's_outermost_heavy_atom_ang": -2.4, "binding_energy_eV": {"r²SCAN": 529.17, "RPBE": 529.33, "PBEsol": 529.63}, "shifts": [{"from": "the substrate's own line", "eV": {"r²SCAN": -0.19, "RPBE": -0.2, "PBEsol": -0.2}, "initial-state_part_in_r²SCAN_eV": -0.12, "final-state_part_in_r²SCAN_eV": -0.07}], "in_r²SCAN": {"bader_charge_without_and_with_the_hole_e": [-0.89, -0.66], "correction_for_the_hole's_images_already_included_eV": 0.0}}, {"line": "O 1s", "atom": "O6", "which_is": "O bonded to 3 Ru", "atoms_like_it_with_itself": 6, "bond_lengths_ang": {"Ru": [1.85, 1.99, 1.99]}, "height_over_the_clean_face's_outermost_heavy_atom_ang": -3.2, "binding_energy_eV": {"r²SCAN": 530.16, "RPBE": 530.33, "PBEsol": 530.62}, "shifts": [{"from": "the substrate's own line", "eV": {"r²SCAN": 0.8, "RPBE": 0.79, "PBEsol": 0.78}, "initial-state_part_in_r²SCAN_eV": 0.83, "final-state_part_in_r²SCAN_eV": -0.03}], "in_r²SCAN": {"bader_charge_without_and_with_the_hole_e": [-0.81, -0.61], "correction_for_the_hole's_images_already_included_eV": 0.0}}], "agreement_of_the_functionals": {"shifts_whose_sign_they_agree_on": 6, "shifts_whose_sign_they_disagree_on": 0, "their_mean_span": "0.02 eV, or 5% of the shifts' mean size"}, "structure": {"about": "In Å, with z along the outward normal. The atoms with lines are numbered, and the slab's nearest atoms follow.", "cell_ang": [[11.253, 0.0, 0.0], [-4.165, 10.454, 0.0], [0.0, 0.0, 19.0]], "atoms": ["O1 0.00 0.00 0.00", "Ru2 1.28 -0.87 -1.12", "O3 1.41 -6.22 -1.17", "Ru4 -1.77 -2.61 -1.36", "O5 0.00 0.00 -2.43", "O6 3.37 -6.10 -3.21", "O -1.77 -2.61 -3.21", "Ru 3.37 -6.10 -1.36", "Ru -1.29 0.87 -1.12", "O 2.57 -1.74 0.00", "Ru 0.00 0.00 -4.36", "Ru 0.31 -7.84 -1.12", "O 0.19 -2.49 -1.17", "O 2.38 0.75 -1.16", "Ru 0.80 -4.36 -1.36", "O -1.16 -4.48 -1.17", "O -2.38 -0.74 -1.17", "O -3.73 -2.74 -1.17", "Ru 2.09 -5.23 -4.45", "Ru 4.65 -6.97 -4.45", "O 2.57 -1.74 -2.43", "O 2.76 -4.23 -1.17", "O 3.37 -6.10 -5.67", "O 1.00 -6.82 -4.40", "O 3.57 -8.56 -4.40", "O 3.17 -3.63 -4.40", "O 5.74 -5.37 -4.40", "O -0.19 2.49 -1.16", "O -0.97 -6.97 0.00", "O 1.60 -8.71 0.00"]}, "run_times": ["the ground state of a slab in VASP, in PBEsol and then RPBE and then r²SCAN (108 atoms): 3,120 s on 16 vCPUs (AMD EPYC).", "a core hole of a slab in VASP, in PBEsol and then RPBE and then r²SCAN, 6 runs (108 atoms): 2,128 to 2,927 s each on 16 vCPUs (AMD EPYC, Intel Xeon).", "the ground state of a crystal in VASP, in PBEsol and then RPBE and then r²SCAN (216 atoms): 8,392 s on 32 vCPUs (AMD EPYC).", "a core hole of a crystal in VASP, in PBEsol and then RPBE and then r²SCAN, 2 runs (216 atoms): 7,422 to 12,546 s each on 32 vCPUs (AMD EPYC, Intel Xeon)."]}